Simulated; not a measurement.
{"formula": "Li4Ti3S8", "space_group": "R-3m", "property": "orbital make-up of the electronic states", "method": {"name": "r²SCAN, with Löwdin's projections of the states", "program": "our DFT code", "known_error": "In our tests on 61 crystals, our DFT code and VASP agreed within 0.05 eV on a centre and 1 point on a share nine times in ten, but another choice of orbitals often changes a share by 10 to 60% of itself, and typically moves a centre by 0.1 eV, or by 0.3 for an early metal's d and 0.7 for a metal's p."}, "notes": ["Our DFT code projects the states on free atoms' orbitals, made orthogonal by Löwdin's method, and our own script averages over energy, so counts and shares are approximate.", "A shell's centre is the mean energy of the middle 80% of its filled states, over all its element's atoms, and its marks are the means around their 10% and 90% points. Its count includes its share of the bonds, so a formally empty shell has one too.", "Energies are from the valence-band top, and states are counted down to −17 eV. A shell may have gaps between its marks, so its centre is a mean and needn't be a level. Weight in a distant band can pull a mark far out, and the centre too.", "The shares of the highest filled and the lowest empty state are means over any states that are degenerate with them. Those within 0.3 eV can differ, since a flatter band nearby can outweigh that state.", "The rest of the states lies in shells that aren't named, such as most elements' outer s, or in no orbital, as between the atoms. Most metals' empty p shells aren't projected on, so their neighbours' counts and shares take in part of that weight."], "caution": "The crystal's structure or ground state is in some doubt; see the notes after the results.", "structure": {"cell": {"a": 7.039, "c": 19.112}, "sites": [["Li", "3a", 0, 0, 0], ["Li", "3b", 0, 0, 0.5], ["Li", "6c", 0, 0, 0.3635], ["Ti", "9d", 0.5, 0, 0.5], ["S", "6c", 0, 0, 0.2384], ["S", "18h", 0.1597, 0.8403, 0.0939]], "relaxed_in": "r²SCAN", "starting_structure": "a calculated one from the Alexandria database"}, "values": {"filled_shells": {"Ti 3d": {"electrons_per_atom": 2.5, "centre_eV": null, "lower_mark_eV": null, "upper_mark_eV": -1.5}, "S 3p": {"electrons_per_atom": 4.8, "centre_eV": -2.62, "lower_mark_eV": -4.3, "upper_mark_eV": -0.9}}, "shares_within_0.3_eV_of_the_valence_band_top_percent": {"S 3p": 90, "Ti 3d": 8, "the rest": 2}, "shares_within_0.3_eV_of_the_conduction_band_bottom_percent": {"Ti 3d": 82, "S 3p": 13, "the rest": 6}, "shares_of_the_highest_filled_state_percent": {"S 3p": 99, "the rest": 1}, "shares_of_the_lowest_empty_state_percent": {"Ti 3d": 87, "S 3p": 9, "the rest": 4}}, "ground_state": {"method": "r²SCAN", "program": "our DFT code", "energy_above_hull_meV_per_atom": 36, "magnetic_order": "none"}, "notes_on_the_results": {"notes": ["Part of Ti 3d lies far down, among the s bands, which pull its lower mark down to −7.7 eV, and can pull its centre too, which comes out at −3.12 eV, so neither is given as a value.", "The remaining notes are on the crystal's structure and ground state.", "In r²SCAN, a gap as narrow as this crystal's is often half the real one, or less."]}, "run_times": {"this_property": ["Our DFT code, r²SCAN single point with density of states (15 atoms, 5×5×5 k-mesh, 10×10×10 k-mesh for the density of states): 23 s on 16 vCPUs (Intel Xeon)."]}}